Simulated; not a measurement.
{"series": "the step H in the O vacancy + H on a nearby anion → the vacancy + H₂, in a cell of charge +2, at the O vacancy of amorphous In₂O₃ in a stack of amorphous HfO₂ on amorphous In₂O₃, by its depth at interface 1, amorphous In₂O₃ under amorphous HfO₂", "what_changes": "its depth, and with it the local bonds and strain, which differ from site to site", "about": "These values are gathered from the members' own records, and the series may have further members that aren't given here. A pair of members is compared in the methods that have both. The methods disagree on it if two put it in opposite orders, each by more than any stated margin, and it's otherwise too close to tell if one is within that margin. Signs are counted likewise. A percentage is null where the mean size is within the margin. Agreement between methods doesn't show that they're right.", "quantities": [{"quantity": "the barrier from the start, in eV", "methods_and_checks": ["Plane-wave PAW DFT, with waves that fade out about a cutoff of 510 eV and end at 561, the one k-point (¼, ¼, ¼) and 0.01 eV of Gaussian smearing. A learned potential proposed each route, and r²SCAN and HSE06 each relaxed its ends and its elastic band, unless a member's note says otherwise. The other hybrids are single points on HSE06's path, and the other functionals on r²SCAN's. Each member has its own lowest route, so the partner atoms can differ, as well as what the series changes. A route has a start and an end. Each is this route's own local minimum, with the reactants or the products side by side, and their lowest form can lie well under it. Against 10 measured activation energies of H₂'s reaction with dangling bonds and of the H's loss, with zero-point terms, HSE06 was 0.35 eV off on average (16% of their size). That missed our marks, but beat predicting no change between like cases. The others' mean misses were: HISS 0.36 eV (17%), r²SCAN 0.39 eV (18%). At the Si and Ge of a channel, its barriers counted from H₂ in the gas were on average 0.33 eV too low (21%), and its energies to free an H atom 0.48 eV too high (18%). Some of the measured barriers count from H₂ dissolved in the oxide, which could move that first error by 0.1 eV (6%) either way. Those are all in Si, SiGe, SiC or SiO₂, and no other material's, passivant's or step's energy was checked."], "members": [{"member": "at a depth of 0.6 Å (O237, which was bonded to two In and one Hf)", "note": "In r²SCAN another route's start, with the reactants placed otherwise, lies 0.37 eV under this one's, so the barrier from there is that much higher. The two paths differ in whether O129–Hf147 changes, so some of the functionals' spread may come from that.", "HSE06": 0.78, "HISS": 0.87, "r²SCAN": 0.68}, {"member": "at a depth of 1.3 Å (O91, which was bonded to three In and one Hf)", "note": "In r²SCAN another route's start, with the reactants placed otherwise, lies 0.42 eV under this one's, so the barrier from there is that much higher.", "HSE06": 0.59, "HISS": 0.67, "r²SCAN": 0.49}, {"member": "at a depth of 2.4 Å (O130, which was bonded to four In)", "note": "In HSE06 the program warned that an end may lie above its minimum, which would make the barrier from it too low. In HSE06 and r²SCAN an atom over 5 Å away moves by over 0.4 Å between the ends, so the energies may include a change in the stack itself. In r²SCAN another route's start, with the reactants placed otherwise, lies 0.21 eV under this one's, so the barrier from there is that much higher. The two paths differ in whether In13–O90, In27–O71, O129–Hf131, Hf169–O183, In51–O61, Hf138–O227, In13–O174, In37–O71, In42–O81 and In51–O83 change, so some of the functionals' spread may come from that.", "HSE06": 1.32, "HISS": 1.45, "r²SCAN": 1.13}, {"member": "at a depth of 6.5 Å (O86, which was bonded to four In)", "note": "In HSE06 an atom over 5 Å away moves by over 0.4 Å between the ends, so the energies may include a change in the stack itself. In r²SCAN another route's start, with the reactants placed otherwise, lies 0.24 eV under this one's, so the barrier from there is that much higher. In r²SCAN another route's end, with the products placed otherwise, lies 0.05 eV under this one's, so the barrier from there is that much higher. The two paths differ in whether In24–O61, In51–O83, Hf138–O215, In19–O125, In51–O61, Hf138–O227 and In38–O126 change, so some of the functionals' spread may come from that.", "HSE06": 1.0, "HISS": 1.16, "r²SCAN": 0.86}], "agreement": {"margin": 0.05, "all methods": {"on_each_member's_sign": {"agree": 4, "disagree": 0}, "on_each_pair's_order": {"agree": 6, "disagree": 0}}, "HISS against HSE06": {"on_each_member's_sign": {"agree": 4, "disagree": 0}, "on_each_pair's_order": {"agree": 6, "disagree": 0}, "mean_difference": 0.115, "mean_absolute_difference_as_percent_of_the_mean_size": 12.5, "mean_absolute_difference_in_changes_between_members_as_percent_of_their_mean_size": 11.6}, "r²SCAN against HSE06": {"on_each_member's_sign": {"agree": 4, "disagree": 0}, "on_each_pair's_order": {"agree": 6, "disagree": 0}, "mean_difference": -0.133, "mean_absolute_difference_as_percent_of_the_mean_size": 14.4, "mean_absolute_difference_in_changes_between_members_as_percent_of_their_mean_size": 12.9}}}, {"quantity": "the reverse barrier, in eV", "methods_and_checks": ["Plane-wave PAW DFT, with waves that fade out about a cutoff of 510 eV and end at 561, the one k-point (¼, ¼, ¼) and 0.01 eV of Gaussian smearing. A learned potential proposed each route, and r²SCAN and HSE06 each relaxed its ends and its elastic band, unless a member's note says otherwise. The other hybrids are single points on HSE06's path, and the other functionals on r²SCAN's. Each member has its own lowest route, so the partner atoms can differ, as well as what the series changes. A route has a start and an end. Each is this route's own local minimum, with the reactants or the products side by side, and their lowest form can lie well under it. Against 10 measured activation energies of H₂'s reaction with dangling bonds and of the H's loss, with zero-point terms, HSE06 was 0.35 eV off on average (16% of their size). That missed our marks, but beat predicting no change between like cases. The others' mean misses were: HISS 0.36 eV (17%), r²SCAN 0.39 eV (18%). At the Si and Ge of a channel, its barriers counted from H₂ in the gas were on average 0.33 eV too low (21%), and its energies to free an H atom 0.48 eV too high (18%). Some of the measured barriers count from H₂ dissolved in the oxide, which could move that first error by 0.1 eV (6%) either way. Those are all in Si, SiGe, SiC or SiO₂, and no other material's, passivant's or step's energy was checked."], "members": [{"member": "at a depth of 0.6 Å (O237, which was bonded to two In and one Hf)", "note": "In r²SCAN another route's start, with the reactants placed otherwise, lies 0.37 eV under this one's, so the barrier from there is that much higher. The two paths differ in whether O129–Hf147 changes, so some of the functionals' spread may come from that.", "HSE06": 0.21, "HISS": 0.31, "r²SCAN": 0.2}, {"member": "at a depth of 1.3 Å (O91, which was bonded to three In and one Hf)", "note": "In r²SCAN another route's start, with the reactants placed otherwise, lies 0.42 eV under this one's, so the barrier from there is that much higher.", "HSE06": 0.26, "HISS": 0.34, "r²SCAN": 0.23}, {"member": "at a depth of 2.4 Å (O130, which was bonded to four In)", "note": "In HSE06 the program warned that an end may lie above its minimum, which would make the barrier from it too low. In HSE06 and r²SCAN an atom over 5 Å away moves by over 0.4 Å between the ends, so the energies may include a change in the stack itself. In r²SCAN another route's start, with the reactants placed otherwise, lies 0.21 eV under this one's, so the barrier from there is that much higher. The two paths differ in whether In13–O90, In27–O71, O129–Hf131, Hf169–O183, In51–O61, Hf138–O227, In13–O174, In37–O71, In42–O81 and In51–O83 change, so some of the functionals' spread may come from that.", "HSE06": 0.26, "HISS": 0.42, "r²SCAN": 0.19}, {"member": "at a depth of 6.5 Å (O86, which was bonded to four In)", "note": "In HSE06 an atom over 5 Å away moves by over 0.4 Å between the ends, so the energies may include a change in the stack itself. In r²SCAN another route's start, with the reactants placed otherwise, lies 0.24 eV under this one's, so the barrier from there is that much higher. In r²SCAN another route's end, with the products placed otherwise, lies 0.05 eV under this one's, so the barrier from there is that much higher. The two paths differ in whether In24–O61, In51–O83, Hf138–O215, In19–O125, In51–O61, Hf138–O227 and In38–O126 change, so some of the functionals' spread may come from that.", "HSE06": 0.59, "HISS": 0.72, "r²SCAN": 0.45}], "agreement": {"margin": 0.05, "all methods": {"on_each_member's_sign": {"agree": 4, "disagree": 0}, "on_each_pair's_order": {"agree": 3, "disagree": 0, "too_close_to_tell": 3}}, "HISS against HSE06": {"on_each_member's_sign": {"agree": 4, "disagree": 0}, "on_each_pair's_order": {"agree": 3, "disagree": 0, "too_close_to_tell": 3}, "mean_difference": 0.117, "mean_absolute_difference_as_percent_of_the_mean_size": 35.6, "mean_absolute_difference_in_changes_between_members_as_percent_of_their_mean_size": 23.7}, "r²SCAN against HSE06": {"on_each_member's_sign": {"agree": 4, "disagree": 0}, "on_each_pair's_order": {"agree": 3, "disagree": 0, "too_close_to_tell": 3}, "mean_difference": -0.0625, "mean_absolute_difference_as_percent_of_the_mean_size": 18.9, "mean_absolute_difference_in_changes_between_members_as_percent_of_their_mean_size": 37.7}}}, {"quantity": "the reaction energy, in eV", "methods_and_checks": ["Plane-wave PAW DFT, with waves that fade out about a cutoff of 510 eV and end at 561, the one k-point (¼, ¼, ¼) and 0.01 eV of Gaussian smearing. A learned potential proposed each route, and r²SCAN and HSE06 each relaxed its ends and its elastic band, unless a member's note says otherwise. The other hybrids are single points on HSE06's path, and the other functionals on r²SCAN's. Each member has its own lowest route, so the partner atoms can differ, as well as what the series changes. A route has a start and an end. Each is this route's own local minimum, with the reactants or the products side by side, and their lowest form can lie well under it. Against 10 measured activation energies of H₂'s reaction with dangling bonds and of the H's loss, with zero-point terms, HSE06 was 0.35 eV off on average (16% of their size). That missed our marks, but beat predicting no change between like cases. The others' mean misses were: HISS 0.36 eV (17%), r²SCAN 0.39 eV (18%). At the Si and Ge of a channel, its barriers counted from H₂ in the gas were on average 0.33 eV too low (21%), and its energies to free an H atom 0.48 eV too high (18%). Some of the measured barriers count from H₂ dissolved in the oxide, which could move that first error by 0.1 eV (6%) either way. Those are all in Si, SiGe, SiC or SiO₂, and no other material's, passivant's or step's energy was checked."], "members": [{"member": "at a depth of 0.6 Å (O237, which was bonded to two In and one Hf)", "note": "In r²SCAN another route's start, with the reactants placed otherwise, lies 0.37 eV under this one's, so the barrier from there is that much higher. The two paths differ in whether O129–Hf147 changes, so some of the functionals' spread may come from that.", "HSE06": 0.57, "HISS": 0.55, "r²SCAN": 0.48}, {"member": "at a depth of 1.3 Å (O91, which was bonded to three In and one Hf)", "note": "In r²SCAN another route's start, with the reactants placed otherwise, lies 0.42 eV under this one's, so the barrier from there is that much higher.", "HSE06": 0.34, "HISS": 0.33, "r²SCAN": 0.27}, {"member": "at a depth of 2.4 Å (O130, which was bonded to four In)", "note": "In HSE06 the program warned that an end may lie above its minimum, which would make the barrier from it too low. In HSE06 and r²SCAN an atom over 5 Å away moves by over 0.4 Å between the ends, so the energies may include a change in the stack itself. In r²SCAN another route's start, with the reactants placed otherwise, lies 0.21 eV under this one's, so the barrier from there is that much higher. The two paths differ in whether In13–O90, In27–O71, O129–Hf131, Hf169–O183, In51–O61, Hf138–O227, In13–O174, In37–O71, In42–O81 and In51–O83 change, so some of the functionals' spread may come from that.", "HSE06": 1.06, "HISS": 1.04, "r²SCAN": 0.94}, {"member": "at a depth of 6.5 Å (O86, which was bonded to four In)", "note": "In HSE06 an atom over 5 Å away moves by over 0.4 Å between the ends, so the energies may include a change in the stack itself. In r²SCAN another route's start, with the reactants placed otherwise, lies 0.24 eV under this one's, so the barrier from there is that much higher. In r²SCAN another route's end, with the products placed otherwise, lies 0.05 eV under this one's, so the barrier from there is that much higher. The two paths differ in whether In24–O61, In51–O83, Hf138–O215, In19–O125, In51–O61, Hf138–O227 and In38–O126 change, so some of the functionals' spread may come from that.", "HSE06": 0.4, "r²SCAN": 0.41}]}]}